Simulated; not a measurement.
{"formula": "BaCu2F8", "space_group": "C2", "property": "relaxed structure and formation energy", "method": {"name": "r²SCAN", "program": "dft", "known_error": "On oxides and halides in our tests, it missed measured formation enthalpies by 0.07 eV per atom and volumes by 1% on average. Its competing phases and elements may have used any of our builds. Put on one zero, their energies agreed within 0.13 meV per atom in nine of ten, but about one magnetic run in fifty ended in another state."}, "notes": ["The hull is built from a list of measured and predicted phases of these elements, in the same method. Most of those were relaxed by a learned potential and then loosely by DFT, which in a few left the potential's cell as it was.", "In our tests the cohesive energies of 22 transition metals missed by 0.4 eV per atom on average, and a compound carries its elements' errors in proportion.", "A label such as Cu1 counts that element's sites, in the structure's order.", "The formation energy is relative to bcc Ba, fcc Cu and F₂ molecules.", "In our tests on oxides and fluorides of Cu or Ag that is beyond divalent, the gap in r²SCAN was typically 45 to 65% narrower than HSE06's, which may itself be too wide."], "caution": "Some of these results are doubtful; see the notes after them.", "values": {"formation_energy_eV_per_atom": -2.317, "energy_above_hull_meV_per_atom": 77, "cohesive_energy_eV_per_atom": 3.85, "band_gap_eV": 1.67, "gap_is_direct": true, "least_direct_gap_eV": 1.67, "density_g_per_cm3": 4.05, "volume_Å3_per_atom": 15.52, "magnetic_order": "none", "dimensions_of_bonding": 3, "is_polar": true, "nearest_neighbours_Å": {"Cu–F": 1.75, "Ba–F": 2.61}, "neighbours": {"Ba": "8 F at 2.61 to 2.80 Å [2 more F at 3.32 Å]", "Cu1": "6 F (2 at 1.75, 2 at 1.76 and 2 at 2.30 Å)", "Cu2": "4 F at 1.76 Å [CuF₄ square]", "F1, F2 and F3": "1 Cu at 1.75 to 1.76 Å and 1 Ba at 2.61 to 2.78 Å", "F4": "2 Cu at 1.76 and 2.30 Å (144° apart) and 1 Ba at 2.80 Å"}, "shortest_distances_of_other_pairs_Å": {"Ba–Cu": 3.82, "Cu–Cu": 3.83}, "lowest_mixture_of_other_formulas": [{"formula": "Ba3Cu2F12", "space_group": "Pnnm", "share_of_atoms": 0.515, "formation_energy_eV_per_atom": -3.083, "structure_is_by_analogy": true}, {"formula": "CuF3", "space_group": "R-3c", "share_of_atoms": 0.485, "formation_energy_eV_per_atom": -1.662, "structure_is_from": "our own calculations"}], "energy_above_that_mixture_meV_per_atom": 77}, "structure": {"cell": {"a": 7.747, "b": 7.661, "c": 6.87, "beta": 123.14}, "sites": [["Ba", "2a", 0, 0, 0], ["Cu", "2b", 0, 0.2176, 0.5], ["Cu", "2b", 0, 0.7172, 0.5], ["F", "4c", -0.0641, 0.7206, 0.2113], ["F", "4c", 0.1285, 0.3803, 0.7123], ["F", "4c", 0.1275, 0.0548, 0.7117], ["F", "4c", 0.235, 0.2106, 0.3934]], "relaxed_in": "r²SCAN", "before_relaxation": {"source": "a calculated one from the Open Quantum Materials Database", "space_group": "C2", "cell": {"a": 7.38, "b": 7.38, "c": 6.518, "beta": 123.91}, "sites": [["Ba", "2a", 0, 0, 0], ["Cu", "2b", 0, 0.2467, 0.5], ["Cu", "2b", 0, 0.7461, 0.5], ["F", "4c", 0.0489, 0.7285, 0.2658], ["F", "4c", 0.0982, 0.4169, 0.7268], ["F", "4c", 0.1335, 0.0764, 0.7255], ["F", "4c", 0.2166, 0.2643, 0.2819]]}}, "notes_on_the_results": {"notes": ["DFT reaches this structure both by itself and after a learned potential has taken the relaxation's first steps. No distortion of lower symmetry was looked for, except any that an order of spins or orbitals brings, so the crystal may be unstable against one.", "The crystal's relaxation moved far from the starting structure.", "Through its 8 F, Ba shares edges with 2 Cu, and corners with 6 Cu. Through its 6 F, Cu1 shares edges with 2 Ba, and corners with 2 Ba and 2 Cu (Cu–F–Cu 144°). Through its 4 F, Cu2 shares corners with 4 Ba and 2 Cu (Cu–F–Cu 144°).", "Another structure of this formula, one built by analogy with a form of BaAu₂F₈, in space group I-4, lies 14 meV per atom below the crystal. That structure has a formation energy of −2.331 eV per atom and 14.4 Å³ per atom, and is listed with 22 atoms in its primitive cell. On its own mesh of k-points, that structure's gap is 1.9 eV in r²SCAN.", "No moments survive from a start with parallel spins.", "The band gap is direct, at the zone-boundary point k = (0.5, 0.5, 0). The conduction bands are as low at a point near k = (0.52, 0.03, 0.13), to within 0.01 eV. Here k is in the reciprocal axes of the conventional cell."]}, "run_times": {"relaxation_and_ground_state": ["The learned potential PET-MAD, first guess at the structure, which DFT may not use (11 atoms): 18 s on 4 vCPUs (AMD EPYC).", "r²SCAN single point, 3 runs (11 atoms): from 13 s (60 k-points, spin-polarised) to 15 s (245 k-points) on 4 vCPUs (AMD EPYC), summing to 43 s.", "r²SCAN relaxation, 3 runs (11 atoms): from 7 s (32 k-points, 2 steps) to 18 s (45 k-points, 7 steps) on 4 vCPUs (AMD EPYC), summing to 42 s.", "r²SCAN single point with band energies (11 atoms, 60 k-points, bands at 117 k-points): 8 s on 16 vCPUs (AMD EPYC).", "r²SCAN single point with band energies (11 atoms, 60 k-points, bands at 60 k-points): 13 s on 4 vCPUs (AMD EPYC).", "Together these used 9.9 vCPU-minutes."]}}